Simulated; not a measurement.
{"formula": "Ba2Sr2Sb2O", "space_group": "I4/mmm", "property": "band gap", "method": {"name": "HSE06, without phonons or spin–orbit coupling, but for the values that name the coupling", "program": "dft", "known_error": "In our tests on 150 semiconductors to which it gave 1 to 4 eV, HSE06 missed the measured gap by 0.3 eV on average, and was up to about 1 eV too narrow in ionic ones."}, "notes": ["The change that spin–orbit coupling makes to the gap is from HSE06 made self-consistent with it.", "In our tests on 16 gaps under 4 eV, HSE06 with the coupling was 0.2 eV narrower than measured on average, and it can be 1 eV narrower in an ionic crystal.", "Coordinates of k are in the reciprocal axes of the conventional cell."], "structure": {"cell": {"a": 5.058, "c": 17.891}, "sites": [["Ba", "4e", 0, 0, 0.1674], ["Sr", "4c", 0, 0.5, 0], ["Sb", "4e", 0, 0, 0.3676], ["O", "2a", 0, 0, 0]], "relaxed_in": "r²SCAN+rVV10", "starting_structure": "a calculated one, made by putting other elements into a structure from the Materials Project or the Crystallography Open Database and relaxing it with the learned potential PET-OMat"}, "values": {"band_gap_eV": 1.07, "gap_type": "direct", "valence_top_at": "zone-boundary point k = (0, 0, 1)", "conduction_bottom_at": "zone-boundary point k = (0, 0, 1)", "least_direct_gap_eV": 1.07, "band_gap_with_spin_orbit_eV": 0.84, "least_direct_gap_with_spin_orbit_eV": 0.84}, "ground_state": {"method": "r²SCAN+rVV10", "program": "dft", "energy_above_hull_meV_per_atom": 0, "band_gap_eV": 0.82, "band_gap_with_spin_orbit_eV": 0.62, "magnetic_order": "none"}, "run_times": {"this_property": ["HSE06 single point (7 atoms, 64 k-points): 10 s on 16 vCPUs (AMD EPYC).", "HSE06 single point with band energies (7 atoms, 25 k-points, bands at 1 k-point): 10 s on 16 vCPUs (AMD EPYC).", "HSE06+SOC single point with band energies (7 atoms, 25 k-points, bands at 1 k-point): 60 s on 16 vCPUs (AMD EPYC).", "Together these used 21 vCPU-minutes."]}}